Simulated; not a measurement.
{"formula": "BaRhIn", "space_group": "P2_13", "property": "Bader charges", "method": {"name": "r²SCAN, with Bader's analysis of the density", "program": "our DFT code", "known_error": "In our tests on over 100 crystals, our DFT code's and VASP's mean charges of an element differed by 0.01 e in the median, and by about 0.3 e at most, in perchlorates, where our DFT code's match a calculation with all the electrons."}, "notes": ["A Bader charge is not an oxidation state: in a salt it's usually smaller, and in an alloy it also counts how the atoms share the space.", "Our own script averages the atoms' charges, and gives any maximum of the density on a bond between two like atoms of a non-metal or metalloid to those atoms.", "Electrons between the atoms, as in an electride, count as an atom's unless the density has a maximum there."], "values": {"mean_charges_e": {"Ba": 1.22, "Rh": -1.2, "In": -0.02}, "mean_basin_volumes_Å3": {"Ba": 30.0, "Rh": 30.2, "In": 29.6}}, "structure": {"cell": {"a": 7.111}, "sites": [["Ba", "4a", 0.0786, 0.0786, 0.0786], ["Rh", "4a", 0.8175, 0.8175, 0.8175], ["In", "4a", 0.4086, 0.4086, 0.4086]], "relaxed_in": "r²SCAN", "starting_structure": "a calculated one from the Alexandria database"}, "ground_state": {"method": "r²SCAN", "program": "our DFT code", "energy_above_hull_meV_per_atom": 33, "magnetic_order": "none"}, "notes_on_the_results": {"notes": ["The remaining notes are on the crystal's structure and ground state.", "The crystal lies 33 meV per atom above another structure of this formula, one from Alexandria in space group P2_1/c."]}, "run_times": {"this_property": ["Our DFT code, r²SCAN single point with Bader charges (12 atoms, 250 k-points): 59 s on 4 vCPUs (Intel Xeon)."]}}